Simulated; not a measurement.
{"formula": "Rb2CuAuF8", "space_group": "Immm", "property": "spin–orbit splittings at the band edges", "method": {"name": "r²SCAN with spin–orbit coupling", "program": "dft", "known_error": "In our tests on 11 semiconductors with no atom heavier than tellurium, r²SCAN's split-off energies were typically 5% under the measured ones (in Carrier and Wei, arXiv:cond-mat/0403409), while its gaps are usually too narrow, and its spin splittings have had only one test against measurement (Sakano et al., arXiv:1205.3005)."}, "notes": ["The bands, and so the gap, were made self-consistent with spin–orbit coupling, with no atom moved.", "The crystal has an inversion, which with time reversal keeps every level twofold, so no band's spins are split.", "Coordinates of k are in the reciprocal axes of the conventional cell.", "The remaining notes are on the crystal's structure and ground state.", "r²SCAN puts Cu's and Ag's filled d levels too high, so such a compound's gap is typically 1 to 2 eV too narrow, and can close.", "With spin–orbit coupling a gap in r²SCAN is usually too narrow, so it needn't be nearer the real one than the gap without."], "structure": {"cell": {"a": 5.228, "b": 6.281, "c": 12.003}, "sites": [["Rb", "4i", 0, 0, 0.2881], ["Cu", "2b", 0, 0.5, 0.5], ["Au", "2d", 0.5, 0, 0.5], ["F", "4h", 0, 0.2212, 0.5], ["F", "4j", 0.5, 0, 0.1464], ["F", "8l", 0, 0.2883, 0.1166]], "relaxed_in": "r²SCAN", "starting_structure": "a calculated one, made by putting other elements into a structure from the Materials Project or the Crystallography Open Database and relaxing it with the learned potential PET-OMat"}, "values": {"r²SCAN_gap_without_the_coupling_eV": 1.53, "r²SCAN_gap_with_the_coupling_eV": 1.3, "valence_top_at": "zone-boundary point k = (0.5, 0.5, 0.5)", "conduction_bottom_at": "zone-boundary point k = (0.5, 0, 0.5)", "valence_spin_splitting_meV": 0, "valence_spin_splitting_coefficient_α_eV_Å": 0, "conduction_spin_splitting_meV": 0, "conduction_spin_splitting_coefficient_α_eV_Å": 0}, "ground_state": {"method": "r²SCAN", "program": "dft", "energy_above_hull_meV_per_atom": 37, "magnetic_order": "none"}, "notes_on_the_results": {"notes": ["Without the coupling, the valence edge at the zone-boundary point k = (0.5, 0.5, 0.5) has three levels within 235 meV. With it, the second pair of levels there lies 79 meV lower than the first, and the third 603 meV lower. The closest fit to one threefold level has a split-off energy of 535 meV. That doesn't count as a value, since without the coupling another level lies only 38 meV beyond them, and may be among those pairs.", "Without the coupling, the conduction edge isn't a threefold level that lies clear of the other bands, so it gets no split-off energy."]}, "run_times": {"this_property": ["r²SCAN+SOC single point with band energies (12 atoms, 48 k-points, with a search for the band edges over many further k-points): 15 s on 16 vCPUs (Intel Xeon)."]}}